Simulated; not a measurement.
{"material": "P6₃mc MoN(11-20) on P6₃/mmc TaS₂(0001)", "family": "joints between two conductors", "design": {"substrate": "TaS2", "film": "MoN", "fit": 1}, "method": "One abrupt interface between two stoichiometric slabs in vacuum, at 0 K, with the film strained to the substrate. Indices are on the axes of each space group's standard setting. Each crystal was relaxed beforehand in r²SCAN+rVV10 in VASP. The learned potential PET-MAD ranked its faces and endings, and with D3 chose the arrangement, and but for magnetic metals and some other magnets set the film's thinning and inner displacements and each slab's far face, which DFT holds as they are. r²SCAN+rVV10 in our DFT code (PAW, 480 eV, dipole correction) relaxed up to 6 Å on each side of the interface, and the same atoms of each slab alone, for up to three pairs of endings. The values are those of the pair with the highest work of separation less the cost of its two cuts, which is the potential's less what the bare slabs gain in DFT.", "check_against_measurements": {"summary": "The works were compared with published values for 30 pairs. The 6 pairs of solid elements, whose values rest on estimated surface energies, were 0.27 J/m² off (root mean square), but the 24 of a metal on a carbide, nitride or boride, mostly measured as liquid drops and then raised by 28% (the median by which the solid metals' calculated surface energies exceed their liquids' measured surface tensions), were 1.3 J/m² too high on average, and their differences hardly beat predicting none (1.15 against 1.26 J/m²). The work functions of 41 faces, nearly all of elements, were 0.31 eV off, and 0.11 eV too low on average. Works between other compounds, and the distance, are unchecked. About a fifth of the library was added after this comparison: most of its magnets, ordered alloys and semimetals, every crystal of over 24 atoms, and those with Pr, Nd or a noble gas.", "properties": {"work of separation": {"bar": "missed, with an error in a change of 1.18 J/m², against a bar of 0.45 and 1.44 for predicting no change", "least_change_taken_as_resolved": "1.45 J/m²"}, "contact potential": {"bar": "missed, with an error in a change of 0.41 eV, against a bar of 0.30 and 0.82 for predicting no change", "least_change_taken_as_resolved": "0.45 eV"}}}, "warnings": ["Nothing tests how far the two crystals would react in time, or whether this interface could be grown. Other faces, endings or oxygen contents can give very different values."], "substrate": {"formula": "TaS2", "space_group": "P6_3/mmc", "lattice_lengths_A": [3.322, 3.322, 12.152], "face": "(0001)", "cells_in_the_ending": 1, "outer_planes_before_relaxing": "S, Ta at 1.6 Å", "on_the_relaxed_bare_face": "each element's outermost atom lies at a depth of 0.0 Å for S and 1.6 Å for Ta", "bare_work_function_eV": 6.13}, "film": {"formula": "MoN", "space_group": "P6_3mc", "lattice_lengths_A": [5.733, 5.733, 5.637], "face": "(11-20)", "cells_in_the_ending": 1, "outer_planes_before_relaxing": "Mo₄N₄, Mo₄N₄ at 1.4 Å, Mo₄N₄ at 2.9 Å", "on_the_relaxed_bare_face": "each element's outermost atom lies at a depth of 0.0 Å for N and 0.1 Å for Mo", "note": "The lattice lengths are the unstrained crystal's, and the bare levels the strained film's.", "bare_work_function_eV": 4.07}, "fit": "1 cell of MoN(11-20) on 6 of TaS₂(0001), with [0001] along [1-100], in 57.3 Å² and 116 atoms; the film is strained by +2.1% and +0.4% in the plane and −1.1% along its normal", "values": {"work_of_separation_J_per_m2": 1.68, "shortest_distance_across_A": 2.43, "contact_potential_eV": -2.06}, "standard_errors": {}, "definitions": {"work_of_separation_J_per_m2": "The energy to part the interface into two relaxed slabs, with the film still strained.", "shortest_distance_across_A": "The shortest distance between an atom of the substrate and one of the film.", "contact_potential_eV": "The film's work function less the substrate's, on the bare faces that join."}, "search": ["the learned potential PET-MAD, with D3's dispersion, relaxed 48 placings of 3 pairs of endings, and has a work of separation of 2.05 J/m² for this one", "TaS₂ ends, before relaxing and in one cell of its face, in S, Ta at 1.6 Å", "MoN ends, before relaxing and in one cell of its face, in Mo₄N₄, Mo₄N₄ at 1.4 Å, Mo₄N₄ at 2.9 Å"], "other_endings": ["in the same DFT with MoN ending in Mo₄N₄, Mo₄N₄ at 1.5 Å, Mo₄N₄ at 3.0 Å, which ranks 0.01 J/m² behind: contact potential −2.05 eV and work of separation 1.67 J/m², with a bare work function of 4.08 eV for MoN and Mo–S nearest across (its joined cell's furthest atom, of Mo, moved 0.26 Å)", "in the same DFT with MoN ending in Mo₂N₂, Mo₄N₄ at 1.5 Å, Mo₄N₄ at 3.0 Å (the cut goes through a plane of Mo₄N₄, and leaves it partly filled, with Mo₂N₂), which ranks 0.56 J/m² behind: contact potential −1.84 eV and work of separation 1.16 J/m², with a bare work function of 4.28 eV for MoN and Mo–S nearest across (its joined cell's furthest atom, of N, moved 0.35 Å)", "another pair of endings ties with the first, in this ranking or in the potential's alone, so its values could have come first"], "bonding": "shortest distance across 2.43 Å (Mo–S, the film's atom first); contacts within 1.17 times their covalent radii and 0.7 Å of both atoms' shortest: Mo–S 8.7 per nm² at 2.43–2.90 Å", "structure": {"cell_A": [[0.0, 5.754, 0.0], [-9.966, 0.0, 0.0], [0.0, 0.0, 38.4]], "symbols": "S Ta S S Ta S S Ta S S Ta S S Ta S S Ta S S Ta S S Ta S S Ta S S Ta S S Ta S S Ta S Mo Mo N N N N Mo Mo Mo Mo Mo Mo N N N N Mo Mo N N N N Mo Mo Mo Mo Mo Mo N N N N Mo Mo N N N N Mo Mo Mo Mo Mo Mo N N N N Mo Mo N N N N Mo Mo Mo Mo Mo Mo N N N N Mo Mo N N N N Mo Mo Mo Mo Mo Mo N N N N", "substrate_atoms": 36, "positions_from_the_learned_potential_A": [[-6.65, 1.92, 7.17], [-6.65, 0.01, 8.73], [-6.65, 1.93, 10.28], [-4.99, 0.95, 13.18], [-6.66, 0.02, 14.71], [-5.04, 0.92, 16.3], [-8.31, 4.8, 7.17], [-8.31, 2.88, 8.73], [-8.31, 4.81, 10.28], [-6.65, 3.84, 13.23], [-8.34, 2.93, 14.78], [-6.6, 3.84, 16.3], [-3.33, 1.92, 7.17], [-3.32, 0.01, 8.73], [-3.32, 1.93, 10.28], [-1.66, 0.96, 13.23], [-3.36, 5.73, 14.74], [-1.69, 0.98, 16.29], [-4.99, 4.8, 7.17], [-4.99, 2.88, 8.73], [-4.98, 4.81, 10.28], [-3.32, 3.84, 13.17], [-4.96, 2.84, 14.73], [-3.3, 3.8, 16.28], [-0.01, 1.92, 7.17], [-0.0, 0.01, 8.73], [-0.0, 1.93, 10.28], [-8.31, 1.02, 13.21], [-9.93, 0.06, 14.77], [-8.24, 1.06, 16.34], [-1.67, 4.8, 7.17], [-1.66, 2.88, 8.73], [-1.66, 4.81, 10.28], [-9.96, 3.9, 13.22], [-1.66, 2.91, 14.71], [-0.07, 3.94, 16.34], [-8.91, 1.03, 31.04], [-4.16, 3.93, 31.04], [-2.51, 2.47, 31.22], [-0.56, 5.35, 31.23], [-7.5, 2.46, 31.23], [-5.56, 5.35, 31.22], [-3.91, 1.05, 31.04], [-9.12, 3.91, 31.03], [-6.57, 0.97, 30.03], [-6.48, 3.86, 29.87], [-1.5, 3.85, 30.04], [-1.59, 0.99, 29.86], [-3.17, 5.23, 29.87], [-9.89, 2.35, 29.86], [-8.15, 5.23, 29.85], [-4.9, 2.36, 29.87], [-3.92, 0.97, 28.43], [-9.14, 3.84, 28.42], [-7.36, 2.48, 28.45], [-5.68, 5.4, 28.45], [-2.38, 2.52, 28.45], [-0.7, 5.36, 28.44], [-8.9, 0.96, 28.4], [-4.15, 3.85, 28.41], [-1.66, 1.0, 27.09], [-1.42, 3.88, 27.01], [-6.4, 3.87, 27.09], [-6.65, 1.0, 27.01], [-8.17, 5.2, 27.03], [-4.88, 2.32, 27.03], [-3.19, 5.22, 27.03], [-9.86, 2.35, 27.03], [-8.89, 0.96, 25.65], [-4.17, 3.83, 25.63], [-2.4, 2.49, 25.61], [-0.69, 5.41, 25.62], [-7.38, 2.54, 25.61], [-5.68, 5.36, 25.6], [-3.9, 0.95, 25.57], [-9.14, 3.84, 25.59], [-6.68, 1.01, 24.23], [-6.41, 3.88, 24.15], [-1.4, 3.88, 24.23], [-1.66, 1.0, 24.15], [-3.17, 5.18, 24.19], [-9.86, 2.3, 24.19], [-8.18, 5.24, 24.19], [-4.89, 2.34, 24.19], [-3.91, 0.96, 22.8], [-9.14, 3.83, 22.79], [-7.38, 2.48, 22.77], [-5.68, 5.4, 22.78], [-2.39, 2.53, 22.78], [-0.69, 5.36, 22.78], [-8.89, 0.95, 22.72], [-4.17, 3.84, 22.75], [-1.66, 0.99, 21.44], [-1.42, 3.86, 21.35], [-6.41, 3.86, 21.43], [-6.66, 0.98, 21.34], [-8.17, 5.18, 21.39], [-4.89, 2.31, 21.4], [-3.18, 5.22, 21.4], [-9.87, 2.35, 21.39], [-8.94, 0.93, 19.91], [-4.11, 3.85, 19.92], [-2.39, 2.48, 19.94], [-0.7, 5.36, 19.93], [-7.38, 2.47, 19.92], [-5.68, 5.34, 19.92], [-3.96, 0.98, 19.85], [-9.11, 3.8, 19.85], [-6.68, 0.86, 18.63], [-6.38, 3.75, 18.69], [-1.41, 3.77, 18.64], [-1.69, 0.89, 18.7], [-3.12, 5.23, 18.7], [-9.95, 2.29, 18.68], [-8.1, 5.16, 18.69], [-4.95, 2.35, 18.7]], "relaxed_positions_A": [[-6.65, 1.92, 7.17], [-6.65, 0.01, 8.73], [-6.65, 1.93, 10.28], [-5.01, 0.96, 13.18], [-6.7, 0.05, 14.71], [-5.03, 0.95, 16.28], [-8.31, 4.8, 7.17], [-8.31, 2.88, 8.73], [-8.31, 4.81, 10.28], [-6.66, 3.86, 13.22], [-8.36, 2.96, 14.77], [-6.61, 3.86, 16.28], [-3.33, 1.92, 7.17], [-3.32, 0.01, 8.73], [-3.32, 1.93, 10.28], [-1.67, 0.99, 13.23], [-3.35, 5.76, 14.72], [-1.71, 1.0, 16.28], [-4.99, 4.8, 7.17], [-4.99, 2.88, 8.73], [-4.98, 4.81, 10.28], [-3.33, 3.85, 13.17], [-4.98, 2.88, 14.71], [-3.33, 3.83, 16.27], [-0.01, 1.92, 7.17], [-0.0, 0.01, 8.73], [-0.0, 1.93, 10.28], [-8.32, 1.06, 13.2], [-9.93, 0.09, 14.77], [-8.25, 1.08, 16.35], [-1.67, 4.8, 7.17], [-1.66, 2.88, 8.73], [-1.66, 4.81, 10.28], [-9.97, 3.93, 13.21], [-1.65, 2.95, 14.72], [-0.06, 3.97, 16.34], [-8.92, 1.0, 31.06], [-4.16, 3.9, 31.06], [-2.51, 2.44, 31.24], [-0.56, 5.32, 31.24], [-7.5, 2.44, 31.24], [-5.56, 5.33, 31.23], [-3.92, 1.02, 31.06], [-9.12, 3.88, 31.05], [-6.57, 0.95, 30.04], [-6.48, 3.83, 29.89], [-1.51, 3.82, 30.05], [-1.6, 0.96, 29.88], [-3.17, 5.2, 29.88], [-9.89, 2.32, 29.87], [-8.15, 5.21, 29.87], [-4.9, 2.33, 29.88], [-3.92, 0.95, 28.45], [-9.14, 3.81, 28.44], [-7.37, 2.45, 28.46], [-5.69, 5.38, 28.47], [-2.38, 2.5, 28.47], [-0.71, 5.33, 28.46], [-8.91, 0.94, 28.42], [-4.15, 3.82, 28.43], [-1.66, 0.97, 27.11], [-1.42, 3.85, 27.02], [-6.41, 3.85, 27.11], [-6.65, 0.97, 27.02], [-8.18, 5.17, 27.05], [-4.88, 2.29, 27.05], [-3.2, 5.2, 27.05], [-9.86, 2.32, 27.05], [-8.89, 0.93, 25.66], [-4.17, 3.8, 25.64], [-2.4, 2.46, 25.63], [-0.7, 5.38, 25.63], [-7.38, 2.51, 25.62], [-5.68, 5.34, 25.62], [-3.9, 0.92, 25.58], [-9.15, 3.81, 25.61], [-6.68, 0.98, 24.24], [-6.41, 3.85, 24.17], [-1.4, 3.85, 24.24], [-1.67, 0.98, 24.17], [-3.17, 5.15, 24.21], [-9.86, 2.28, 24.21], [-8.18, 5.21, 24.21], [-4.9, 2.31, 24.21], [-3.91, 0.95, 22.84], [-9.12, 3.84, 22.85], [-7.36, 2.46, 22.79], [-5.7, 5.39, 22.8], [-2.38, 2.51, 22.8], [-0.71, 5.33, 22.8], [-8.9, 0.96, 22.76], [-4.16, 3.83, 22.79], [-1.65, 0.96, 21.43], [-1.41, 3.82, 21.33], [-6.42, 3.83, 21.44], [-6.65, 0.94, 21.33], [-8.19, 5.16, 21.41], [-4.88, 2.3, 21.41], [-3.19, 5.21, 21.43], [-9.85, 2.34, 21.41], [-8.96, 0.9, 19.94], [-4.09, 3.83, 19.96], [-2.39, 2.49, 19.94], [-0.7, 5.35, 19.92], [-7.37, 2.47, 19.91], [-5.68, 5.36, 19.94], [-3.97, 0.96, 19.9], [-9.08, 3.78, 19.87], [-6.71, 0.84, 18.64], [-6.33, 3.72, 18.71], [-1.34, 3.71, 18.65], [-1.74, 0.84, 18.7], [-3.1, 5.18, 18.77], [-9.96, 2.24, 18.76], [-8.08, 5.12, 18.76], [-4.95, 2.32, 18.76]], "largest_force_eV_per_A": 0.064}, "run_times": ["structure search with the learned potential PET-MAD and D3 (116 atoms): 359 s on 16 vCPUs (AMD EPYC).", "r²SCAN+rVV10 relaxation of a slab in our DFT code, 7 runs (36 to 116 atoms): 45 to 505 s each on 16 vCPUs (AMD EPYC).", "r²SCAN+rVV10 single point of a slab in our DFT code, 7 runs (36 to 116 atoms): 19 to 421 s each on 16 vCPUs (AMD EPYC, Intel Xeon)."]}